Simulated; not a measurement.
{"guest": "Si", "face": "Co(0001)", "about": "Si on the face and between the atoms under it. That bears on whether it gathers at the face of a growing film of Co, or is buried in it.", "coverage": "1 Si atom in the cell, or 2.1 on each nm²", "method": "Plane-wave PAW DFT in VASP 6.6.1, with its usual datasets at 450 eV. rev-vdW-DF2 made the structures, from the proposals of the learned potential PET-MAD. RPBE, BEEF-vdW and r²SCAN+rVV10 are single points on those, with all lengths scaled to each one's own lattice. The face is an ideal one, in a small cell with no other defect, and energies are electronic unless they say otherwise. The slab is Co54, 10.0 Å thick with its lowest 18 atoms held, in a cell of 0.48 nm² by 23.5 Å. Its k-mesh is 3×3 for structures and 5×5 for energies, which are extrapolated from a Gaussian smearing of 0.2 eV, and have a dipole correction. The slab is a ferromagnet in every run, and rev-vdW-DF2's nonlocal term has its form for spin. Against rev-vdW-DF2's, lengths are +1.7% in RPBE, +1.2% in BEEF-vdW, -0.2% in r²SCAN+rVV10. A depth is measured from the surface that a ball of radius 4 Å traces as it rolls over the film's nuclei. An atom is on the face where that is negative, shallow down to 2.15 Å, and deep from there to 4.3 Å.", "search": "PET-MAD relaxed 51 starts of the atom, on the face and under it, and found 2 minima that leave the other atoms on their sites. DFT relaxed the lowest few of each zone, and also started in up to three shallow holes where PET-MAD has no minimum. A zone's state is the lowest that ended there. Any structure in which whole planes of the film had slid was set aside, even if lower, since these values are for the unfaulted film.", "known_errors": ["Our check against measurements, mostly quoted ones, had only lone atoms in pure metals, with no halogen and only two on a lattice site. It added the interstitials' zero-point energies. For the deepest H's energy against the enthalpy of solution in the bulk, in 14 cases (H), rev-vdW-DF2 was off by a mean 0.11 eV (24% of their mean size), and by 21% in the changes between them, which met our mark. The first figure is 42% in RPBE, 52% in BEEF-vdW and 23% in r²SCAN+rVV10. For the face's state against the deepest, beside the enthalpy of segregation, in 15 cases (C, S, Si and H), rev-vdW-DF2 was off by a mean 0.29 eV (23% of their mean size), and by 56% in the changes between them, which missed our mark. The first figure is 25% in RPBE, 25% in BEEF-vdW and 30% in r²SCAN+rVV10. Those on a lattice site were off by 0.70 eV (50%) and 0.75 eV (79%), against measurements that we had marked beforehand as weak.", "In random samples, the differences between a case's states and tops moved by a mean 0.01 eV (1% of their mean size) and at most 0.10 eV, in 174 cases, with two more k-points each way in rev-vdW-DF2. Lone atoms' formation energies then moved by a mean 0.01 eV (1% of their mean size) and at most 0.14 eV, in 171 cases. The Bader charges' grid wasn't tested.", "Our DFT code, a second code with its own datasets, differed on the energies between states and tops by a mean 0.02 eV (1% of their mean size) and at most 0.14 eV, in 122 cases, and in r²SCAN+rVV10 by a mean 0.02 eV (1% of their mean size) and at most 0.15 eV, in 122 cases. It didn't repeat the formation energies.", "On lattice sites, a larger slab moved those differences in rev-vdW-DF2 by a mean 0.11 eV (13% of their mean size) and at most 0.53 eV, in 18 cases, and the formation energies by a mean 0.09 eV (5% of their mean size) and at most 0.59 eV, in 20 cases.", "Between the atoms, a larger slab moved those differences in rev-vdW-DF2 by a mean 0.08 eV (4% of their mean size) and at most 0.37 eV, in 9 cases, and the formation energies by a mean 0.05 eV (4% of their mean size) and at most 0.20 eV, in 9 cases.", "With three times the starts, on the same potential, 1 of 119 states and 1 of 15 tops were new or over 0.05 eV lower."], "states": {"on the face": {"formation_energy_eV": {"from": "solid Si", "rev-vdW-DF2": -0.35, "RPBE": -0.19, "BEEF-vdW": -0.15, "r²SCAN+rVV10": -0.02, "range": "0.33 eV, 186% of their mean size", "signs": "too near zero to tell"}, "in_rev-vdW-DF2": {"depth_Å": -1.97, "height_over_the_clean_face's_outermost_atoms_Å": 1.69, "nearest_neighbours_Å": {"Co": [2.25, 2.25, 2.25]}, "bader_charge_e": 0.38, "largest_move_of_a_film_atom_Å": 0.06, "strain_energy_of_the_film_without_its_guests_on_the_structures_mesh_eV": 0.06, "change_of_the_cell's_moment_μB": -1.2, "wavenumbers_cm-1": "155 158 319", "it_and_its_neighbours_Å": "Si 0.00 0.00 1.69; Co -1.29 -0.74 0.01; Co 1.29 -0.74 0.00; Co 0.00 1.49 0.01"}}, "shallow": "No minimum was found that leaves the other atoms on their sites. DFT's starts there ended 2 with one of the film's atoms moved by over 1.5 Å. The lowest structure at that depth, with one of the film's atoms moved by over 1.5 Å, lies +0.30 eV from the state on the face, in rev-vdW-DF2 on the structures' mesh.", "deep": "No minimum was found that leaves the other atoms on their sites. DFT's starts there ended 1 with one of the film's atoms moved by over 1.5 Å. The lowest structure at that depth, with one of the film's atoms moved by over 1.5 Å, lies +0.47 eV from the state on the face, in rev-vdW-DF2 on the structures' mesh."}, "run_times": ["rev-vdW-DF2 single points on a crystal at several volumes in VASP, 2 runs (2 atoms): 395 to 432 s each on 16 vCPUs (AMD EPYC).", "RPBE single points on a crystal at several volumes in VASP, 2 runs (2 atoms): 23 to 76 s each on 16 vCPUs (AMD EPYC).", "BEEF-vdW single points on a crystal at several volumes in VASP, 2 runs (2 atoms): 395 to 399 s each on 16 vCPUs (AMD EPYC).", "r²SCAN+rVV10 single points on a crystal at several volumes in VASP, 2 runs (2 atoms): 214 to 367 s each on 16 vCPUs (AMD EPYC).", "a search with the learned potential PET-MAD, 3 runs (54 to 55 atoms): 19 to 225 s each on 16 vCPUs (AMD EPYC, Intel Xeon).", "rev-vdW-DF2 relaxation of a slab in VASP, with the learned potential PET-MAD choosing the steps, 7 runs (54 to 55 atoms): 1,982 to 7,761 s each on 16 vCPUs (AMD EPYC).", "rev-vdW-DF2 single point on a slab in VASP, with Bader's charges by critic2, 3 runs (54 to 55 atoms): 1,948 to 3,305 s each on 16 vCPUs (AMD EPYC, Intel Xeon).", "RPBE, BEEF-vdW and r²SCAN+rVV10 single points on a slab in VASP, 2 runs (54 to 55 atoms): 6,927 to 8,671 s each on 16 vCPUs (AMD EPYC).", "rev-vdW-DF2 test for spin, force constants of a guest, and single point without it in VASP (55 atoms): 3,624 s on 16 vCPUs (AMD EPYC)."]}